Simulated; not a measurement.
{"formula": "NdCuW2O8", "space_group": "P-1", "property": "surface energy and band edges", "of": {"face": "(-1 1 1)", "termination": "O, with O at 1.07 Å beneath it as cut"}, "method": {"name": "r²SCAN on a slab, with HSE06 for the band edges that are marked so", "program": "our DFT code", "known_error": "In our tests on ten faces, ionisation energies were on average 0.4 eV off in HSE06 and 0.8 in r²SCAN, and up to 1.1 and 1.7 too low (MgO), and seven faces' affinities 0.3 and 0.4 eV off on average, and up to 0.9 and 1.2; the surface energy is untested."}, "notes": ["The cut isn't flat, but goes round some atoms.", "The cut breaks 4.1 Cu–O (1.83 Å), 4.1 Nd–O (2.38 Å) and 4.1 W–O (2.26 Å) bonds per nm², for the two new faces together.", "The band edges leave out the 4f levels of Nd, which may really lie in the gap and set the ionisation energy or the affinity.", "The slab is bare and stoichiometric. A learned potential (PET-OMat) chose its cut and starting positions, from which r²SCAN relaxed it, with its middle held. A reconstruction may have been missed.", "The values leave out spin–orbit coupling.", "The remaining notes are on the crystal's structure and ground state.", "Nd is calculated as trivalent, with its 4f electrons held in the core, so their moment and levels are left out. Its PAW file is pslibrary's, regenerated with an added f projector that was set by agreement with VASP.", "r²SCAN binds monovalent Cu in oxides too weakly against divalent Cu and the metal, by about 0.1 eV for each Cu atom in our test against measurement. So it makes Cu₂O unstable against CuO and Cu, though the real one is stable.", "r²SCAN puts Cu's and Ag's filled d levels too high, so such a compound's gap is typically 0.8 to 1.5 eV too narrow, and can close.", "The ground state's values with spin–orbit coupling are our DFT code's without it, plus the changes that VASP finds in r²SCAN, since our DFT code can't add it with our PAW files that hold 4f electrons in the core."], "caution": "Some of these results are doubtful; see the notes after them.", "values": {"surface_energy_J_per_m2": 0.49, "ionisation_energy_eV": 5.81, "electron_affinity_eV": 4.36, "ionisation_energy_hse06_eV": 6.58, "electron_affinity_hse06_eV": 4.06, "gap_at_face_eV": 1.45, "tensile_surface_stress_averaged_over_directions_N_per_m": 1.4, "outer_atoms_move_out_from_slab_middle_A": {"O": -0.78}}, "structure": {"cell": {"a": 4.984, "b": 6.048, "c": 6.256, "alpha": 109.22, "beta": 92.51, "gamma": 111.18}, "sites": [["Nd", "1a", 0, 0, 0], ["Cu", "1f", 0.5, 0, 0.5], ["W", "2i", 0.2435, 0.4772, 0.6652], ["O", "2i", 0.0266, 0.6879, 0.66], ["O", "2i", 0.0126, 0.2579, 0.7756], ["O", "2i", 0.4641, 0.2976, 0.5224], ["O", "2i", 0.5068, 0.2759, 0.0836]], "relaxed_in": "r²SCAN", "starting_structure": "a calculated one from the Materials Project", "slab": {"atoms": 72, "thickness_A": 19.9, "surface_cell": {"a": 6.3, "b": 7.83, "gamma": 89.9}}}, "ground_state": {"method": "r²SCAN", "program": "our DFT code", "energy_above_hull_meV_per_atom": 35, "magnetic_order_without_4f_moments": "none"}, "notes_on_the_results": {"notes": ["Relaxing forms new Cu–O bonds of 1.85 Å in place of severed ones.", "It moves O atoms by up to 1.4 Å, so the values are of a face that has rearranged, and may no longer end as it was cut.", "Another cut of this face gives 0.53 J/m²."]}, "run_times": {"this_property": ["The learned potential PET-OMat, first guess at the structure, which DFT may not use (12 atoms): 14 s on 4 vCPUs (AMD EPYC).", "The learned potential PET-OMat, screening and relaxations of candidate slabs, 3 runs (at most 128 atoms): from 2.7 min (1 face) to 9.2 min (13 faces) on 16 vCPUs, summing to 15 min.", "Our DFT code, r²SCAN relaxation in a fixed cell, 7 runs (cell with vacuum): from 31 s (48 atoms, 6 k-points, 8 steps) to 66 s (72 atoms, 9 k-points, 10 steps) on 16 vCPUs, summing to 4.8 min.", "Our DFT code, r²SCAN single point, 11 runs: from 7 s (48 atoms, 4 k-points, cell with vacuum) to 45 s (48 atoms, 12 k-points, cell with vacuum) on 16 vCPUs, summing to 4.0 min.", "Our DFT code, r²SCAN single point, 2 runs (12 atoms, 96 k-points): 10 to 17 s each on 4 vCPUs (Intel Xeon).", "Our DFT code, r²SCAN single point with band energies, 3 runs (72 atoms, 12 k-points, cell with vacuum): from 47 s to 72 s (both of those: bands at 20 k-points) on 16 vCPUs, summing to 3.1 min.", "Our DFT code, r²SCAN single point with band energies, 2 runs (12 atoms, bands at 1 k-point): 8 s (48 k-points) and 12 s (120 k-points) on 4 vCPUs (AMD EPYC).", "Our DFT code, HSE06 single point with band energies (12 atoms, 120 k-points, bands at 3 k-points): 2.2 min on 16 vCPUs (AMD EPYC).", "Our DFT code, HSE06 single point, 3 runs (48 atoms, 4 k-points, cell with vacuum): 17 to 21 min each on 16 vCPUs (AMD EPYC), summing to 58 min.", "Together these used 23 vCPU-hours.", "These runs were for 4 cuts of its faces together."]}}